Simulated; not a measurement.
{"formula": "Zr3Sn2Se8", "space_group": "C2/m", "property": "self-trapping of a carrier as a small polaron", "of": {"carrier": "hole"}, "method": {"name": "r²SCAN+rVV10 supercell at one k-point, searched from several distortions in PBEsol, with the carrier's self-interaction avoided by taking its energy from an orbital of the distorted, neutral cell and its forces from a run with a twentieth of it", "program": "VASP 6.6.1, with our DFT code for the permittivities", "known_error": "In 34 cases in oxides and halides, of which only three were free holes, it agreed with measurement on whether a carrier traps itself."}, "notes": ["A starting distortion around a single atom was calculated for Se and Sn, and for no other element.", "Only a few of the crystal's bonds and sites were distorted, so a trap elsewhere isn't ruled out.", "The values leave out spin–orbit coupling."], "caution": "The crystal's structure or ground state is in some doubt; see the notes after the results.", "structure": {"cell": {"a": 14.494, "b": 7.68, "c": 6.749, "beta": 107.25}, "sites": [["Zr", "2a", 0, 0, 0], ["Zr", "4h", 0, 0.2623, 0.5], ["Sn", "4i", 0.2513, 0, 0.8341], ["Se", "4i", 0.1093, 0, 0.3982], ["Se", "4i", 0.3835, 0, 0.5614], ["Se", "8j", 0.1119, 0.2426, 0.9013]], "relaxed_in": "r²SCAN+rVV10", "starting_structure": "a calculated one from the Alexandria database"}, "values": {"trapping_energy_eV": 0.0}, "ground_state": {"method": "r²SCAN+rVV10", "program": "our DFT code", "energy_above_hull_meV_per_atom": 82, "magnetic_order": "none"}, "notes_on_the_results": {"notes": ["The supercell has 52 atoms, and its images lie 10.2 Å apart. In that cell, at one mean-value k-point, away from Γ, VASP relaxed seven starting distortions with PBEsol, in which none bound the hole, and then the likeliest of them with r²SCAN+rVV10. In r²SCAN+rVV10, at that k-point, the undistorted cell's highest filled orbital is 66% on Se, 19% on Sn and 15% on Zr, counting only what lies within spheres about the atoms.", "No self-trapped hole was found. From the likeliest starting structure it spread too far to count as localised in both functionals, even when the forces that it exerts on the atoms were artificially increased. So the trapping energy is given as 0. A large polaron, wider than the cell, isn't ruled out.", "The remaining notes are on the crystal's structure and ground state.", "At its size, the gap in r²SCAN+rVV10 is typically 20 to 40% too narrow, by our tests, and can be under half the real one."]}, "run_times": {"this_property": ["Our DFT code, r²SCAN single point, 2 runs (13 atoms): 13 s (30 k-points) and 20 s (120 k-points) on 4 vCPUs (Intel Xeon).", "Our DFT code, r²SCAN single point with band energies, 2 runs (13 atoms, 72 k-points): 12 s (bands at 37 k-points) and 16 s (bands at 117 k-points) on 16 vCPUs (AMD EPYC).", "Our DFT code, r²SCAN single point with band energies (13 atoms, 72 k-points, bands at 17 k-points): 19 s on 4 vCPUs (Intel Xeon).", "Our DFT code, r²SCAN DFPT Γ-point phonons, permittivity and Born charges with their ground state (13 atoms, 72 k-points, 252-point k-mesh for the density and further k-points of its own for the field's response): 5.4 min on 16 vCPUs (Intel Xeon).", "pydefect, finite-size charge corrections: 3 s on 4 vCPUs (AMD EPYC)."]}}